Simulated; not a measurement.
{"formula": "BaH2", "space_group": "Pnma", "property": "relaxed structure and ground state", "method": {"name": "LDA", "program": "dft", "in_general": "The crystal is relaxed with density functional theory in a plane-wave PAW code, using LDA, the local density approximation, with spin. DFT starts from a learned potential's guess (PET-MAD or PET-OMat) where that lies near the starting structure, and from the starting structure too where the guess goes far. A few collinear magnetic orders are tried wherever a moment survives, and the relaxation keeps the starting symmetry unless such an order lowers it. All this is at 0 K, for perfectly ordered crystals, without zero-point energy, spin–orbit coupling, a Hubbard U or long-range dispersion forces.", "caveats": ["Its PAW files were made for PBE, and in tests two programs' LDA formation energies typically differed by 0.01 eV per atom, and by 0.02 in oxides."]}, "structure": {"cell": {"a": 6.525, "b": 4.077, "c": 7.635}, "sites": [["Ba", "4c", 0.2402, 0.25, 0.1111], ["H", "4c", 0.3496, 0.25, 0.428], ["H", "4c", 0.4729, 0.25, 0.81]], "relaxed_in": "LDA", "starting_structure": "a measured one from the Crystallography Open Database", "before_relaxation": {"space_group": "Pnma", "cell": {"a": 6.792, "b": 4.168, "c": 7.858}, "sites": [["Ba", "4c", 0.2397, 0.25, 0.1114], ["H", "4c", 0.354, 0.25, 0.4135], ["H", "4c", 0.457, 0.25, 0.826]]}}, "values": {"volume_Å3_per_atom": 16.93, "density_g_per_cm3": 4.56, "formation_energy_eV_per_atom": -0.652, "band_gap_eV": 2.32, "least_direct_gap_eV": 3.01, "magnetic_order": "none"}, "measured": ["Measured at an unlisted temperature: a = 6.792 Å, b = 4.168 Å and c = 7.858 Å (Zeitschrift für Kristallographie 209, 458, 1994; COD 8103886). The relaxed volume is 8.7% smaller. In the measured cell, the relaxed fractional coordinates put every atom but H within 0.01 Å of its measured place, and every H within 0.17 Å. A measured place of H is often rough, above all where it was found with X-rays, which hardly see H and put it too near the atom that it is bonded to."], "notes_on_the_results": {"notes": ["Relaxed BaH₂: space group Pnma, 12 atoms in the primitive cell, 16.93 Å³ per atom, 4.56 g/cm³", "Neighbours: Ba has 9 H at 2.52 to 2.90 Å. H1 has 4 Ba (1 at 2.52, 2 at 2.54 and 1 at 2.57 Å). H2 has 5 Ba (1 at 2.76, 2 at 2.83 and 2 at 2.90 Å). The shortest Ba–Ba distance is 3.89 Å.", "Formation energy: −0.652 eV per atom, from bcc Ba (space group Im-3m) and H₂ molecules.", "Magnetism: no moments survive from a start with parallel spins.", "Band gap (LDA): 2.32 eV, indirect, from a point near k = (0.33, 0, 0) to a point near k = (0.41, 0.35, 0). The least direct gap is 3.01 eV, at a point near k = (0.42, 0.33, 0). Here k is in the reciprocal axes of the conventional cell."]}, "run_times": {"this_calculation": ["LDA single point, 2 runs (12 atoms): 9 s (54 k-points, spin-polarised) and 12 s (200 k-points) on 4 vCPUs (Intel Xeon).", "LDA relaxation (12 atoms, 54 k-points, 5 steps): 11 s on 4 vCPUs (Intel Xeon).", "LDA single point with band energies, 3 runs (12 atoms, 54 k-points): from 8 s (bands at 24 k-points) to 17 s (bands at 80 k-points) on 4 vCPUs (Intel Xeon), summing to 33 s.", "Together these used 4.3 vCPU-minutes."]}}